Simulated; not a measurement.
{"formula": "ScZr3Fe", "space_group": "Pnma", "property": "magnetic ground state among collinear orders", "method": {"name": "r²SCAN", "program": "dft", "known_error": "On metals of V to Ni other than oxides and halides in our tests, it told rightly whether a magnet has a net moment or is an antiferromagnet in 82 of 96, made strong magnets' net moments 14% too large on average, and gave moments to 13 of 22 that have no magnetic order. Its competing phases and elements may have used any of our builds. Put on one zero, their energies agreed within 0.13 meV per atom in nine of ten, but about one magnetic run in fifty ended in another state."}, "notes": ["The moments are spins alone, and a site's is that within a sphere whose radius is about 0.4 of its atom's shortest bond.", "A label such as Zr1 counts that element's sites, in the structure's order.", "r²SCAN puts the magnetic metals Cr, Fe and Co too low in energy beside many of their compounds, so one that has been made can seem unstable, most of all where that element is among its competing phases.", "Plain r²SCAN's moments in the antiferromagnetic metals that we tested were about right where the measured ones are large, but 1 to 2 μB too high where those are about 2 μB or less. Plain r²SCAN also gives moments, small or large, to many metals that have no magnetic order."], "caution": "Some of these results are doubtful; see the notes after them.", "values": {"magnetic_order": "antiferromagnetic", "kind_of_order_is_decided_in_this_method": true, "net_moment_μB_per_formula_unit": 0.0, "site_moments_μB": {"Sc": [0.18, -0.18], "Zr1": [0.07, -0.07], "Zr2": [0.14, -0.14], "Zr3": [0.12, -0.12], "Fe": [1.41, -1.41]}, "list_of_orders": [{"order": "the ground state's order (spins opposed in none of the Fe–Fe pairs at 3.24 Å, all at 4.24 Å and none at 6.61 Å)", "energy_meV_per_magnetic_atom": -48}, {"order": "spins opposed in none of the Fe–Fe pairs at 3.24 Å, all at 4.24 Å and half at 6.61 Å", "energy_meV_per_magnetic_atom": -34}, {"order": "spins opposed in none of the Fe–Fe pairs at 3.24 Å, all at 4.24 Å and all at 6.61 Å", "energy_meV_per_magnetic_atom": -21}, {"order": "spins opposed in none of the Fe–Fe pairs at 3.24 Å, half at 4.24 Å and half at 6.61 Å", "energy_meV_per_magnetic_atom": -21}, {"order": "parallel spins on Fe", "energy_meV_per_magnetic_atom": 0}, {"order": "spins opposed in all of the Fe–Fe pairs at 3.24 Å, half at 4.24 Å and all at 6.61 Å (1.0 μB on Fe)", "energy_meV_per_magnetic_atom": 31}]}, "structure": {"cell": {"a": 10.549, "b": 3.246, "c": 12.478}, "sites": [["Sc", "4c", 0.1881, 0.25, 0.0109], ["Zr", "4c", 0.0411, 0.25, 0.6028], ["Zr", "4c", 0.2826, 0.25, 0.7559], ["Zr", "4c", 0.4683, 0.25, 0.3219], ["Fe", "4c", 0.1515, 0.25, 0.408]], "relaxed_in": "r²SCAN", "starting_structure": "a calculated one from the Alexandria database"}, "ground_state": {"method": "r²SCAN", "program": "dft", "energy_above_hull_meV_per_atom": 132}, "notes_on_the_results": {"notes": ["By their coarse meshes of k-points, the list's energies can be several meV off.", "Spins are parallel out to 3.25 Å, and opposed in all of the Fe–Fe pairs at 4.26 Å. The spins form alternating (100) layers, 2.1 to 3.2 Å apart.", "This is the lowest state found from 16 collinear starts. The list's distances and energies, per Fe, are from rougher runs with fewer k-points, on the structure relaxed from parallel spins. With the two compared states relaxed and with the full k-points, this state lies 50 meV per Fe below the state whose large Fe spins are parallel. The list leaves out further states, from −12.4 up."]}}